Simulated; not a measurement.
{"formula": "Y4PS2", "space_group": "C2/m", "property": "optical response and colour of a metal", "method": {"name": "r²SCAN", "program": "dft", "known_error": "In our tests on 21 metals, its reflectance near 633 nm missed the measured one by 4 percentage points in the median, but by 19 to 28 in copper, TiN and AuAl₂, and in an earlier test by 38 in VN."}, "notes": ["The spectrum is that of independent particles, without local fields or spin–orbit coupling. The free electrons' damping isn't calculated, but taken as 0.1 eV. The transitions between bands are smeared by 0.1 eV, and their lifetimes, which would smooth peaks and dips, are left out.", "A reflectance is a flat surface's at normal incidence, and the colour is that of its mirror reflection in daylight. They and ε are means over polarisations. The film is free-standing and has that mean ε, and the sunlight is AM1.5G. The sphere is far smaller than the wavelength, and a value for a range is a mean over photon energy. The dip is the lowest clear local minimum from 390 to 750 nm, and its place is only rough.", "The lowest plasmon is taken as the first energy at which ε₁ rises through zero with an ε₂ under 2, or under 5 if that zero is sharp. The strongest peak of energy loss can lie far higher. Over 8 eV ε₁ often grazes zero, so the plasmon can be many eV wide, and another zero could have counted. Its energy hasn't been tested against measurement."], "structure": {"cell": {"a": 14.663, "b": 3.894, "c": 6.633, "beta": 116.68}, "sites": [["Y", "4i", 0.123, 0, 0.4532], ["Y", "4i", 0.3767, 0, 0.038], ["P", "2a", 0, 0, 0], ["S", "4i", 0.2578, 0, 0.2604]], "relaxed_in": "r²SCAN", "starting_structure": "a calculated one from the Alexandria database"}, "values": {"unscreened_plasma_energy_of_free_electrons_eV": 2.37, "least_unscreened_plasma_energy_over_polarisations_eV": 2.13, "polarisation_of_plasmon_and_onset": "in the direction in which the crystal conducts best", "lowest_plasmon_eV": 15.62, "interband_onset_eV": null, "reflectance_percent": {"450 nm": 29, "550 nm": 35, "633 nm": 37, "650 nm": 38}, "permittivity_at_633_nm": {"ε1": 1.1, "ε2": 8.6}, "dip_in_reflectance": {"wavelength_nm": 420, "reflectance_percent": 28}, "interband_ε2": {"0.5 eV": 37, "0.75 eV": 27, "1 eV": 22, "1.25 eV": 16, "1.5 eV": 12, "2 eV": 8.5, "3 eV": 6.2, "5 eV": 5.8}, "colour_CIELAB": {"L*": 65, "a*": 3, "b*": 8, "C*": 9}, "sunlight_absorbed_by_an_opaque_piece_percent": 56, "daylight_through_a_10_nm_film_percent": 51, "width_of_hyperbolic_range_eV": 0.0, "absorption_of_a_small_sphere_in_water_um2_per_um3": {"400 to 700 nm": 22, "700 to 1350 nm": 9.9}, "mean_interband_ε2_from_800_to_2500_nm": 22}, "ground_state": {"method": "r²SCAN", "program": "dft", "energy_above_hull_meV_per_atom": 105, "magnetic_order": "none"}, "notes_on_the_results": {"notes": ["The free electrons' plasma energy is 2.37 eV (2.7 nearly perpendicular to the bc plane, 2.3 at 6° from c and 2.1 along b). The plasmon is given for light polarised in the direction in which the crystal conducts best. That polarisation's ε₁ first rises through zero at 2.39 eV, but with an ε₂ of 4.1 that is too damped to count as a plasmon. With such a loss a zero counts only if its width is under a fifth of its energy, and this one's width is 0.56 eV. The lowest zero that is sharp, or has little loss, is the plasmon at 15.62 eV.", "Up to 8 eV, the mean ε₂ of the transitions between bands has a local peak of 6.5 at 6.2 eV. For light polarised in the direction in which the crystal conducts best, the ε₂ of the transitions between bands is already over 1 at 0.3 eV, the lowest energy that is looked at, so no onset is given. A clear window, in which it stays under 1 just above the plasmon, is looked for only where the plasmon lies under 5 eV.", "At 633 nm, by axis, ε is −0.64 + 9.7i at 10° from a, 0.92 + 8.1i nearly perpendicular to the ab plane and 2.9 + 7.9i along b. Depending on the polarisation, the reflectance runs from 33 to 43%, a contrast of 10 points.", "Between 0.5 and 5 eV, a small sphere of it in water absorbs with its most prominent peak at 2.28 eV, where its cross-section for each volume is 26 μm² per μm³ and ε is −1.5 + 4.9i for the polarisation that absorbs most. By 5 eV that cross-section has risen further, to 45. The sphere's plasmon needs ε₁ near −3.5 and a small ε₂.", "From 0.43 eV to 2.38 eV, ε₁ is negative for one polarisation and positive for another, and that is the widest of several such stretches. But to count as hyperbolic it has to be larger in size than ε₂ in both, and no such range is 0.05 eV wide. Within that stretch it comes nearest at 2.19 eV, where ε is −2.8 + 6.4i at 15° from a and 3.6 + 8.2i along b."]}, "run_times": {"this_property": ["r²SCAN single point with independent-particle optics (7 atoms, 384 k-points, 99 bands, k·p interpolation between the k-points): 3.7 min on 4 vCPUs (Intel Xeon)."]}}